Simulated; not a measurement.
{"formula": "SrP15", "space_group": "P-1", "property": "one free layer's structure and bands, and the energy to peel it off the crystal", "method": {"name": "r²SCAN+rVV10", "program": "dft", "known_error": "In our tests its exfoliation energies lay within the wide scatter of measurements for three crystals and 35% under the one measurement for a fourth, and of gapless layers only graphene has been compared, whose work function it put 0.3 eV too low."}, "notes": ["Energies are for each Å² that the layer has in the crystal.", "The layer's values leave out spin–orbit coupling.", "The layer was relaxed with about 14 Å of vacuum between its images, keeping its symmetry, and wasn't tested for distortions or unstable vibrations. Its cell is converged to about 0.3% by its stress, with any steps made between relaxations in fixed cells.", "The space group and the ground state are the bulk crystal's, as are the sizes of the errors in the later notes, though their warnings about the method hold for the layer too."], "caution": "Some of these results are doubtful; see the notes after them.", "structure": {"free_layer": {"layer_group_in_its_standard_setting": "p-1", "cell": {"a": 6.816, "b": 8.94, "gamma": 105.56}, "columns": ["element", "x", "y", "height_Å"], "atoms": [["Sr", 0.7097, 0.7109, -0.012], ["Sr", 0.2903, 0.2891, 0.012], ["P", 0.3454, 0.8413, -4.937], ["P", 0.9775, 0.5154, -4.666], ["P", 0.6578, 0.1909, -4.653], ["P", 0.3366, 0.0735, -4.284], ["P", 0.0279, 0.7636, -4.265], ["P", 0.6575, 0.4274, -4.007], ["P", 0.5261, 0.7586, -3.242], ["P", 0.1516, 0.4268, -3.085], ["P", 0.8379, 0.1102, -3.062], ["P", 0.3067, 0.027, -2.044], ["P", 0.0806, 0.7957, -2.03], ["P", 0.286, 0.638, -1.839], ["P", 0.5943, 0.9547, -1.833], ["P", 0.6705, 0.4213, -1.825], ["P", 0.9105, 0.3088, -1.652], ["P", 0.0895, 0.6912, 1.652], ["P", 0.3295, 0.5787, 1.825], ["P", 0.4057, 0.0453, 1.833], ["P", 0.714, 0.362, 1.839], ["P", 0.9194, 0.2043, 2.03], ["P", 0.6933, 0.973, 2.044], ["P", 0.1621, 0.8898, 3.062], ["P", 0.8484, 0.5732, 3.085], ["P", 0.4739, 0.2414, 3.242], ["P", 0.3425, 0.5726, 4.007], ["P", 0.9721, 0.2364, 4.265], ["P", 0.6634, 0.9265, 4.284], ["P", 0.3422, 0.8091, 4.653], ["P", 0.0225, 0.4846, 4.666], ["P", 0.6546, 0.1587, 4.937]], "relaxed_in": "r²SCAN+rVV10"}, "bulk_crystal": {"cell": {"a": 6.963, "b": 9.102, "c": 11.438, "alpha": 91.38, "beta": 101.1, "gamma": 106.98}, "sites": [["Sr", "2i", 0.2076, 0.2133, 0.4961], ["P", "2i", 0.0044, 0.3485, 0.9123], ["P", "2i", 0.0325, 0.8923, 0.1502], ["P", "2i", 0.0416, 0.4381, 0.3343], ["P", "2i", 0.0869, 0.7656, 0.7945], ["P", "2i", 0.1257, 0.9017, 0.3437], ["P", "2i", 0.2319, 0.5812, 0.2228], ["P", "2i", 0.2555, 0.4922, 0.6722], ["P", "2i", 0.2696, 0.8766, 0.667], ["P", "2i", 0.3216, 0.983, 0.086], ["P", "2i", 0.3039, 0.4584, 0.87], ["P", "2i", 0.3333, 0.6927, 0.9383], ["P", "2i", 0.366, 0.7934, 0.3471], ["P", "2i", 0.384, 0.23, 0.1303], ["P", "2i", 0.4458, 0.0907, 0.7794], ["P", "2i", 0.4787, 0.7163, 0.6717]], "relaxed_in": "r²SCAN+rVV10", "starting_structure": "a guess, made by putting other elements into another crystal's structure, and relaxing or resizing it with learned potentials"}}, "values": {"exfoliation_energy_meV_per_Å2": 25.3, "exfoliation_energy_meV_per_atom": 48, "layer_band_gap_eV": 0.0, "layer_states_at_fermi_level_per_eV_per_atom": 0.35, "layer_work_function_eV": 4.11, "layer_magnetic_order": "none", "layer_thickness_between_outermost_nuclei_Å": 9.87, "layer_strain_when_freed_percent": {"least": -2.9, "greatest": -0.3}, "layer_spacing_in_the_crystal_Å": 11.18, "shortest_contact_between_layers_Å": 3.11}, "ground_state": {"method": "r²SCAN+rVV10", "program": "dft", "energy_above_hull_meV_per_atom": 38, "magnetic_order": "none"}, "notes_on_the_results": {"notes": ["The shortest contact between the crystal's layers is P–P, which may be partly a chemical bond, unlike those in the van der Waals crystals of our tests.", "The remaining notes are on the crystal's structure and ground state.", "The ground state's Fermi level lies about 0.7 eV above a gap of about 0.8 eV, with 2 electrons between them for every 32 atoms."]}, "run_times": {"this_property": ["r²SCAN+rVV10 single point, 18 runs (32 atoms): from 29 s (48 k-points, cell with vacuum) to 78 s (288 k-points) on 16 vCPUs (AMD EPYC), summing to 19 min.", "r²SCAN+rVV10 relaxation in a fixed cell, 7 runs (32 atoms, 48 k-points, cell with vacuum): from 47 s (5 steps) to 92 s (9 steps) on 16 vCPUs (AMD EPYC), summing to 7.5 min.", "r²SCAN+rVV10 single point with band energies (32 atoms, 56 k-points, bands at 121 k-points, cell with vacuum): 1.7 min on 16 vCPUs (AMD EPYC).", "Together these used 7.5 vCPU-hours."]}}